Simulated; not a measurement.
{"formula": "Sc2Ti2BiSb", "space_group": "I4mm", "property": "Bader charges", "method": {"name": "r²SCAN, with Bader's analysis of the density", "program": "our DFT code", "known_error": "In our tests on over 100 crystals, our DFT code's and VASP's mean charges of an element differed by 0.01 e in the median, and by about 0.3 e at most, in perchlorates, where our DFT code's match a calculation with all the electrons."}, "notes": ["A Bader charge is not an oxidation state: in a salt it's usually smaller, and in an alloy it also counts how the atoms share the space.", "Our own script averages the atoms' charges, and gives any maximum of the density on a bond between two like atoms of a non-metal or metalloid to those atoms.", "Electrons between the atoms, as in an electride, count as an atom's unless the density has a maximum there.", "The values leave out spin–orbit coupling.", "The remaining notes are on the crystal's structure and ground state.", "r²SCAN can give a metal moments that are too large, or that the real one lacks, and can choose the wrong order."], "caution": "The crystal's structure or ground state is in some doubt; see the notes after the results.", "structure": {"cell": {"a": 4.141, "c": 15.357}, "sites": [["Sc", "2a", 0, 0, 0], ["Sc", "2a", 0, 0, 0.3383], ["Ti", "4b", 0, 0.5, 0.1645], ["Bi", "2a", 0, 0, 0.8041], ["Sb", "2a", 0, 0, 0.5312]], "relaxed_in": "r²SCAN", "starting_structure": "a calculated one from the Open Quantum Materials Database"}, "values": {"mean_charges_e": {"Sc": 1.41, "Ti": 0.57, "Bi": -1.92, "Sb": -2.04}, "mean_basin_volumes_Å3": {"Sc": 13.2, "Ti": 16.0, "Bi": 37.2, "Sb": 36.1}}, "ground_state": {"method": "r²SCAN", "program": "our DFT code", "energy_above_hull_meV_per_atom": 47, "magnetic_order": "antiferromagnetic"}, "notes_on_the_results": {"notes": ["The remaining notes are on the crystal's structure and ground state.", "In its magnetic order, a distortion strains the crystal by up to 0.3%, which is averaged out in the structure that is given."]}, "run_times": {"this_property": ["Our DFT code, r²SCAN single point with Bader charges (12 atoms, 420 k-points, spin-polarised): 62 s on 16 vCPUs (AMD EPYC)."]}}